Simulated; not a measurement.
{"material": "CoAl(110) on YB-ended YB₂(11−21) (aluminium diboride structure)", "family": "metal films on borides", "design": {"metal": "CoAl(110)", "substrate": "YB2(11-21):YB"}, "interface": "CoAl(110) on YB-ended YB₂(11−21) (aluminium diboride structure)", "metal_structure": "caesium chloride", "model": "A clean film on a clean face, at 0 K. It is strained to a common cell with at least six of its atoms to a layer, and never to a smaller one or a multiple of that, even where the two lattices match, so it usually meets the face at many different sites. The work of adhesion is the work to part them, or twice the metal's surface energy if that is less. The contact angle follows from it by the Young–Dupré equation.", "method": "r²SCAN+rVV10 with PAW at 450 eV, in the DFT code. The learned potential PET-MAD searched for the face's reconstruction and the film's placing, and DFT relaxed the lowest that it found, with the ceramic's lower half held and the film's outer layers rigid. There is no dipole correction. Each material's crystal and surface energy, and an insulator's band edges, were calculated once beforehand, and aren't among this design's timed runs.", "check_against_measurements": {"summary": "The work of adhesion was compared with published wetting, mostly read at second hand (Samsonov 1973, Passerone 2006 and 2007, and others). Nearly all is of liquid drops, whose works were divided by 0.78, the median ratio of the liquids' measured tensions to the calculated surface energies. On 18 pairs, changes were 1.21 J/m² off, against 1.36 for predicting none. All 18 were calculated to wet fully, though 13 were measured at over 90°, perhaps on oxidised faces. Each value is then twice the metal's surface energy, whatever the substrate. With one disputed pair, Cu on TiB₂, the method is no better than predicting no change. The height is unchecked. Those pairs are all on TiB₂, ZrB₂ and HfB₂, so the other borides are unchecked, as are films of Sb, Bi and compounds.", "properties": {"work of adhesion": {"bar": "missed, with an error in a change of 1.21 J/m² where at most 0.45 was allowed, and 55% of signs right where 80% were needed", "least_change_taken_as_resolved": "1.3 J/m²"}}}, "known_limit": "The work to part is the strained film's, while the metal's surface energy is the unstrained one. The contact angle, the cap on the work of adhesion and any interface energy therefore mix the two, and may be biased where the strain changes the film's area by over 5%, as it does in this cell. The size of that bias wasn't calculated.", "warnings": ["This face's ending names its highest atoms, or an ionic crystal's highest cation, which needn't make up its whole outer plane.", "The film is perfectly ordered, and none of its elements is let gather at a face. Its contact angle is only formal."], "work_of_adhesion_J_per_m2": 3.45, "work_to_part_J_per_m2": 3.45, "work_to_part_before_sides_relax_J_per_m2": 5.32, "work_to_part_by_PET_MAD_J_per_m2": 3.16, "given_back_as_sides_relax_J_per_m2": {"film": 0.36, "ceramic": 1.5}, "contact_angle_degrees": 73, "metal_surface_energy_J_per_m2": 2.67, "ceramic_surface_energy_mean_of_both_faces_J_per_m2": 2.2, "first_layer_above_highest_ceramic_atom_angstrom": 1.38, "first_layer_to_nearest_ceramic_atom": {"Al–Y": {"least_angstrom": 2.82, "mean_angstrom": 3.1, "film_atoms": 6, "film_atoms_near_the_least": 4, "near_means_within_angstrom": 0.35}, "Al–B": {"least_angstrom": 2.19, "mean_angstrom": 2.41, "film_atoms": 6, "film_atoms_near_the_least": 4, "near_means_within_angstrom": 0.35}, "Co–Y": {"least_angstrom": 2.66, "mean_angstrom": 2.89, "film_atoms": 6, "film_atoms_near_the_least": 5, "near_means_within_angstrom": 0.35}, "Co–B": {"least_angstrom": 1.89, "mean_angstrom": 2.04, "film_atoms": 6, "film_atoms_near_the_least": 6, "near_means_within_angstrom": 0.35}}, "in_the_top_angstrom_of_a_cell_of_the_bare_face": "2 B and 1 Y", "area_angstrom2": 71.8, "film_principal_strains": [0.0525, 0.0125], "angle_as_laid_between_film_shortest_in_plane_bond_and_face_shortest_repeat_degrees": 0.0, "k_mesh": [5, 2, 1], "crystals": ["YB₂ is indexed in P6/mmm, with a = 3.294 Å, c = 3.857 Å, as DFT relaxed it. It started from the Crystallography Open Database's entry 1510853, which PET-MAD relaxed first.", "CoAl is indexed in Pm-3m, with a = 2.818 Å, as DFT relaxed it. It started from the Materials Project's entry mp-284, which PET-MAD relaxed first."], "structure_relaxed_by_PET_MAD": {"cell_angstrom": [[1.863, 4.718, 0.0], [-13.355, 4.718, 0.0], [0.0, 0.0, 26.848]], "elements": ["Y", "Y", "Y", "B", "B", "B", "B", "B", "B", "Y", "Y", "Y", "B", "B", "B", "B", "B", "B", "Y", "Y", "Y", "B", "B", "B", "B", "B", "B", "Y", "Y", "Y", "B", "B", "B", "B", "B", "B", "Y", "Y", "Y", "B", "B", "B", "B", "B", "B", "Y", "Y", "Y", "B", "B", "B", "B", "B", "B", "Al", "Al", "Al", "Al", "Al", "Al", "Co", "Co", "Co", "Co", "Co", "Co", "Al", "Al", "Al", "Al", "Al", "Al", "Co", "Co", "Co", "Co", "Co", "Co", "Al", "Al", "Al", "Al", "Al", "Al", "Co", "Co", "Co", "Co", "Co", "Co", "Al", "Al", "Al", "Al", "Al", "Al", "Co", "Co", "Co", "Co", "Co", "Co"], "positions_angstrom": [[-1.234, 2.607, 5.5], [-6.306, 2.607, 5.5], [-9.516, 7.325, 5.5], [0.433, 4.78, 6.445], [-4.639, 4.78, 6.445], [-9.712, 4.78, 6.445], [-3.678, 3.37, 6.446], [-8.751, 3.37, 6.446], [-11.96, 8.088, 6.446], [-2.147, 5.439, 6.98], [-7.219, 5.439, 6.98], [-12.292, 5.439, 6.98], [-1.477, 1.304, 7.788], [-4.687, 6.022, 7.788], [-9.759, 6.022, 7.788], [-2.546, 2.871, 7.791], [-7.619, 2.871, 7.791], [-10.828, 7.589, 7.791], [-0.023, 3.443, 8.577], [-5.096, 3.443, 8.577], [-8.306, 8.161, 8.577], [-2.536, 4.026, 9.304], [-7.609, 4.026, 9.304], [-10.818, 8.744, 9.304], [-0.397, 0.88, 9.304], [-3.606, 5.598, 9.304], [-8.679, 5.598, 9.304], [-2.935, 1.445, 10.041], [-6.13, 6.166, 10.031], [-11.194, 6.197, 10.039], [-1.519, 3.589, 10.792], [-6.561, 3.59, 10.79], [-9.763, 8.36, 10.823], [-0.404, 2.008, 10.792], [-5.487, 2.01, 10.766], [-8.657, 6.71, 10.82], [1.056, 4.141, 11.759], [-4.028, 4.12, 11.86], [-9.099, 4.193, 11.75], [-1.569, 4.774, 12.188], [-6.52, 4.776, 12.196], [-11.611, 4.935, 12.271], [-2.642, 5.765, 13.682], [-7.472, 5.253, 13.623], [-12.491, 6.062, 13.749], [-1.754, 2.045, 13.113], [-6.919, 2.224, 13.054], [-9.859, 7.115, 13.113], [0.648, 1.567, 12.09], [-2.606, 6.257, 12.07], [-7.573, 6.198, 12.15], [-1.345, 4.51, 13.843], [-5.882, 4.593, 13.977], [-10.935, 4.862, 13.918], [-10.501, 9.211, 15.465], [-20.76, 14.86, 15.394], [-13.145, 8.64, 15.336], [-16.688, 12.19, 15.332], [-13.991, 12.78, 15.52], [-19.865, 11.021, 15.463], [-12.084, 10.985, 15.487], [-9.496, 11.515, 15.381], [-14.923, 10.441, 15.426], [-18.932, 13.362, 15.315], [-15.66, 14.569, 15.1], [-21.831, 12.654, 15.405], [-10.768, 11.396, 17.431], [-9.805, 7.441, 17.38], [-13.572, 10.675, 17.409], [-17.414, 13.85, 17.353], [-16.421, 9.948, 17.366], [-20.296, 13.002, 17.372], [-11.734, 9.008, 17.432], [-8.879, 9.815, 17.419], [-12.631, 13.039, 17.444], [-18.313, 11.502, 17.328], [-15.479, 12.303, 17.406], [-19.364, 15.367, 17.392], [-10.261, 9.476, 19.355], [-20.769, 14.98, 19.355], [-13.108, 8.689, 19.355], [-16.939, 11.835, 19.355], [-14.092, 12.621, 19.355], [-19.785, 11.048, 19.355], [-12.177, 11.048, 19.355], [-9.33, 11.835, 19.355], [-15.023, 10.262, 19.355], [-18.854, 13.408, 19.355], [-16.007, 14.194, 19.355], [-21.701, 12.621, 19.355], [-10.753, 11.442, 21.348], [-9.77, 7.51, 21.348], [-13.6, 10.655, 21.348], [-17.43, 13.801, 21.348], [-16.447, 9.869, 21.348], [-20.277, 13.014, 21.348], [-11.685, 9.083, 21.348], [-8.838, 9.869, 21.348], [-12.668, 13.014, 21.348], [-18.362, 11.442, 21.348], [-15.515, 12.228, 21.348], [-19.346, 15.373, 21.348]]}, "structure_relaxed_by_DFT": {"cell_angstrom": [[1.863, 4.718, 0.0], [-13.355, 4.718, 0.0], [0.0, 0.0, 26.848]], "elements": ["Y", "Y", "Y", "B", "B", "B", "B", "B", "B", "Y", "Y", "Y", "B", "B", "B", "B", "B", "B", "Y", "Y", "Y", "B", "B", "B", "B", "B", "B", "Y", "Y", "Y", "B", "B", "B", "B", "B", "B", "Y", "Y", "Y", "B", "B", "B", "B", "B", "B", "Y", "Y", "Y", "B", "B", "B", "B", "B", "B", "Al", "Al", "Al", "Al", "Al", "Al", "Co", "Co", "Co", "Co", "Co", "Co", "Al", "Al", "Al", "Al", "Al", "Al", "Co", "Co", "Co", "Co", "Co", "Co", "Al", "Al", "Al", "Al", "Al", "Al", "Co", "Co", "Co", "Co", "Co", "Co", "Al", "Al", "Al", "Al", "Al", "Al", "Co", "Co", "Co", "Co", "Co", "Co"], "positions_angstrom": [[-1.234, 2.607, 5.5], [-6.306, 2.607, 5.5], [-9.516, 7.325, 5.5], [0.433, 4.78, 6.445], [-4.639, 4.78, 6.445], [-9.712, 4.78, 6.445], [-3.678, 3.37, 6.446], [-8.751, 3.37, 6.446], [-11.96, 8.088, 6.446], [-2.147, 5.439, 6.98], [-7.219, 5.439, 6.98], [-12.292, 5.439, 6.98], [-1.477, 1.304, 7.788], [-4.687, 6.022, 7.788], [-9.759, 6.022, 7.788], [-2.546, 2.871, 7.791], [-7.619, 2.871, 7.791], [-10.828, 7.589, 7.791], [-0.023, 3.443, 8.577], [-5.096, 3.443, 8.577], [-8.306, 8.161, 8.577], [-2.536, 4.026, 9.304], [-7.609, 4.026, 9.304], [-10.818, 8.744, 9.304], [-0.397, 0.88, 9.304], [-3.606, 5.598, 9.304], [-8.679, 5.598, 9.304], [-2.945, 1.457, 10.042], [-6.137, 6.17, 10.012], [-11.232, 6.184, 10.045], [-1.493, 3.576, 10.776], [-6.554, 3.585, 10.792], [-9.77, 8.331, 10.784], [-0.397, 2.017, 10.802], [-5.512, 1.991, 10.785], [-8.699, 6.723, 10.765], [1.077, 4.176, 11.747], [-4.069, 4.159, 11.905], [-9.101, 4.17, 11.661], [-1.519, 4.706, 12.09], [-6.552, 4.829, 12.176], [-11.593, 4.828, 12.259], [-2.822, 6.414, 13.847], [-7.588, 5.39, 13.545], [-12.706, 6.898, 13.896], [-1.88, 2.17, 13.08], [-7.014, 2.344, 13.03], [-10.025, 6.971, 13.031], [0.688, 1.632, 12.226], [-2.555, 6.246, 12.175], [-7.645, 6.224, 12.083], [-1.938, 4.892, 13.7], [-6.033, 4.768, 14.001], [-10.883, 4.449, 13.754], [-10.487, 9.754, 15.386], [-20.964, 15.224, 15.534], [-13.267, 9.062, 15.328], [-16.938, 12.493, 15.391], [-14.16, 13.034, 15.484], [-20.046, 11.284, 15.42], [-12.182, 11.421, 15.454], [-9.61, 12.094, 15.413], [-15.075, 10.677, 15.441], [-19.198, 13.615, 15.257], [-15.788, 14.832, 15.133], [-21.991, 12.956, 15.359], [-10.892, 11.802, 17.422], [-9.944, 7.845, 17.378], [-13.705, 11.039, 17.391], [-17.578, 14.188, 17.341], [-16.57, 10.284, 17.356], [-20.441, 13.331, 17.363], [-11.834, 9.428, 17.383], [-9.022, 10.194, 17.41], [-12.769, 13.41, 17.397], [-18.489, 11.827, 17.296], [-15.628, 12.646, 17.373], [-19.509, 15.714, 17.386], [-10.404, 9.845, 19.329], [-20.911, 15.35, 19.329], [-13.25, 9.059, 19.329], [-17.081, 12.204, 19.329], [-14.234, 12.991, 19.329], [-19.928, 11.418, 19.329], [-12.319, 11.418, 19.329], [-9.472, 12.204, 19.329], [-15.166, 10.632, 19.329], [-18.996, 13.777, 19.329], [-16.149, 14.563, 19.329], [-21.843, 12.991, 19.329], [-10.895, 11.811, 21.321], [-9.912, 7.879, 21.321], [-13.742, 11.025, 21.321], [-17.573, 14.17, 21.321], [-16.589, 10.238, 21.321], [-20.42, 13.384, 21.321], [-11.827, 9.452, 21.321], [-8.98, 10.238, 21.321], [-12.811, 13.384, 21.321], [-18.504, 11.811, 21.321], [-15.658, 12.597, 21.321], [-19.488, 15.743, 21.321]]}, "notes_on_the_results": {"warnings": ["The ceramic's top, from which the height is taken, is at its highest B, and 0.38 Å above the bare face's. Of the atoms in its outer 1 Å, 5 of 6 B have risen by 0.14 to 0.85 Å and 3 of 3 Y have sunk by 0.19 to 0.59 Å. The rest have kept their heights within 0.1 Å."]}, "run_times": ["search of a film's placings with PET-MAD (102 atoms): 84 s on 16 vCPUs (Intel Xeon).", "r²SCAN+rVV10 relaxation of a slab, 6 runs (48 to 102 atoms): 59 to 1,374 s each on 16 vCPUs (AMD EPYC, Intel Xeon)."]}